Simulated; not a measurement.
{"formula": "Cs2TeO2F4", "space_group": "C2/m", "property": "refractive index and optical absorption", "method": {"name": "r²SCAN by independent particles, moved to HSE06's gap, without excitons, local fields, phonons or spin–orbit coupling", "program": "dft", "known_error": "In our tests on 54 crystals with direct gaps over 1.2 eV, it missed the refractive index measured below the gap by 3% on average, while Abbe numbers were about a quarter too high, and absorption near the edge was often only half the measured."}, "notes": ["If p, d or f levels of Te form a band edge, spin–orbit coupling mixes them, which can brighten a weak or forbidden transition, though not one that parity forbids, and can shrink the spread between polarisations.", "The remaining notes are on the crystal's structure and ground state.", "The gap in r²SCAN is typically 20 to 30% too narrow, by our tests."], "structure": {"cell": {"a": 10.972, "b": 6.29, "c": 5.059, "beta": 92.74}, "sites": [["Cs", "4i", 0.3234, 0, 0.6924], ["Te", "2a", 0, 0, 0], ["O", "4i", 0.1433, 0, 0.19], ["F", "8j", 0.0637, 0.2249, 0.7773]], "relaxed_in": "r²SCAN", "starting_structure": "a calculated one, made by putting other elements into a structure from the Materials Project or the Crystallography Open Database and relaxing it with the learned potential PET-OMat"}, "values": {"refractive_index_at_long_wavelengths": 1.59, "electronic_permittivity": 2.51, "refractive_index_at_589_nm": 1.6, "refractive_index_at_589_nm_by_polarisation": {"at 28° from c": 1.56, "along b": 1.58, "at 31° from a": 1.66}, "birefringence_at_long_wavelengths": 0.095, "birefringence_at_589_nm": 0.101, "abbe_number": 59, "onset_of_direct_absorption_at_1_per_μm_eV": 5.67, "onset_above_band_gap_eV": 0.51, "onset_of_direct_absorption_at_10_per_μm_eV": 6.13, "direct_absorption_at_589_nm_per_μm": 0, "efficiency_of_an_ideal_solar_cell_0.5_μm_thick_by_direct_absorption_percent": 0.0}, "ground_state": {"method": "r²SCAN", "program": "dft", "energy_above_hull_meV_per_atom": 0, "magnetic_order": "none"}, "notes_on_the_results": {"notes": ["Every transition is moved up by 1.23 eV, which makes the least direct gap 5.16 eV, as in HSE06. That is also its band gap.", "The transition across r²SCAN's least direct gap, at Γ, is forbidden or nearly so: its Kane energy 2|p|²/m is under 0.01 eV. The first transition at that point whose mean Kane energy is 1 eV or more lies 0.50 eV higher.", "Direct absorption that is under 1 per μm, but can still matter in a thick piece, begins at the least direct gap of 5.16 eV.", "Some polarisation reaches 1 per μm at 5.65 eV, and at 6.28 eV all of them do, a spread of 0.63 eV. The first polarisation lies along b and the last at 29° from a, 90° apart.", "Up to 12 eV, the mean ε₂, smoothed by 0.1 eV, has 5 peaks, of which the lowest in energy and the most prominent are 0.78 at 6.3 eV, 3.0 at 8.1 eV, 1.9 at 9.1 eV and 2.1 at 10.0 eV.", "The onsets share the error of HSE06's gap. In our tests on crystals other than halides to which it gave 4 to 6 eV, HSE06 missed 14 measured band gaps by 0.4 eV on average, nearly always too narrow, and 28 edges of absorption by as much, either way."]}, "run_times": {"this_property": ["HSE06 single point with band energies (9 atoms, 30 k-points, bands at 5 k-points): 13 s on 16 vCPUs (Intel Xeon).", "r²SCAN single point with independent-particle optics (9 atoms, 96 k-points, 48-point k-mesh for the optics, 72 bands, k·p interpolation between the k-points): 31 s on 4 vCPUs (Intel Xeon).", "r²SCAN single point with independent-particle optics (9 atoms, 96 k-points, 1 k-point for the optics, 19 empty bands): 14 s on 4 vCPUs (Intel Xeon).", "Together these used 6.5 vCPU-minutes."]}}